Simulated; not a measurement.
{"formula": "Ti2CoPt2CuAl2", "space_group": "P-4m2", "property": "altermagnetism and spin splitting", "method": {"name": "r²SCAN", "program": "dft", "known_error": "Its classing of a given order agreed with a second analysis for all 137 antiferromagnets in our tests, so it is as sure as the calculated order and structure."}, "notes": ["These values belong to the calculated collinear order, which may well not be the real one, and another order would have others.", "The values leave out spin–orbit coupling.", "The remaining notes are on the crystal's structure and ground state.", "r²SCAN can give a metal moments that are too large, or that the real one lacks, and can choose the wrong order."], "caution": "The crystal's structure or ground state is in some doubt; see the notes after the results.", "values": {"is_altermagnet": false, "largest_spin_moment_within_a_sphere_μB": 1.71}, "structure": {"cell": {"a": 4.323, "c": 6.046}, "sites": [["Ti", "2g", 0, 0.5, 0.248], ["Co", "1a", 0, 0, 0], ["Pt", "1b", 0.5, 0.5, 0], ["Pt", "1d", 0, 0, 0.5], ["Cu", "1c", 0.5, 0.5, 0.5], ["Al", "2g", 0, 0.5, 0.7507]], "relaxed_in": "r²SCAN", "starting_structure": "a calculated one from the Open Quantum Materials Database"}, "ground_state": {"method": "r²SCAN", "program": "dft", "energy_above_hull_meV_per_atom": 0, "magnetic_order": "antiferromagnetic", "kind_of_order_is_decided_in_this_method": false}, "notes_on_the_results": {"notes": ["In the calculated order, spins are opposed in half of the Co–Co pairs at 4.32 Å and in none at 6.05 Å. The real crystal's pattern can be another.", "It isn't an altermagnet, since a translation takes one spin's atoms to the other's, which makes the two spins' bands the same at every k-point. None of the orders that were searched is one.", "The remaining notes are on the crystal's structure and ground state.", "The magnetic order is undecided, since the lowest states are too close to rank with confidence."]}}